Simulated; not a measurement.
{"formula": "SiO2", "space_group": "C2/c", "property": "point defect", "of": {"defect": "As on Si's site", "site": ["Si", "8f", 0.216, 0.4081, 0.4588]}, "method": {"name": "HSE06 supercell at one k-point, with the atoms held where r²SCAN left them after a search in PBEsol, and corrected for its size", "program": "VASP 6.6.1, with our DFT code for the band gap and the permittivities, and pydefect 0.10.1 for the correction"}, "notes": ["Charges from +1 to −1 were calculated, in a supercell of 96 atoms whose images lie 11.3 Å apart. There, at one mean-value k-point, away from Γ, VASP relaxed twelve defect structures with PBEsol, and then, with r²SCAN, the best at each charge that the defect held. A relaxation stops, often at its first step in the second functional, once it is predicted to gain under 4 meV more in the first or 8 meV in the second, and that gain is counted. One that runs out of steps may have up to 50 meV left. The size correction (after Kumagai and Oba) uses a static permittivity of 5.0 to 5.2 by axis. Of two sites it is on the one that is lowest at a charge of +1, by 0.15 eV in PBEsol. Its other charges were started only there, and on another site its levels may differ.", "Only the nearest neighbours are listed, so longer bonds may be left out.", "The remaining notes are on the crystal's structure and ground state.", "The measured crystal that matches it was made under high pressure, and may be only metastable at normal pressure.", "A real form can lie above another if it is made at high pressure or temperature. DFT can also misrank two forms, as r²SCAN puts rutile above anatase, and hcp Co above bcc.", "The gap in r²SCAN is typically 20 to 30% too narrow, by our tests."], "caution": "Some of these results are doubtful; see the notes after them.", "structure": {"cell": {"a": 7.148, "b": 12.396, "c": 7.134, "beta": 119.56}, "sites": [["Si", "8f", 0.1822, 0.1415, 0.0725], ["Si", "8f", 0.216, 0.4081, 0.4588], ["O", "4c", 0.25, 0.25, 0], ["O", "4e", 0, 0.3659, 0.25], ["O", "8f", 0.0759, 0.1261, 0.5606], ["O", "8f", 0.209, 0.4617, 0.977], ["O", "8f", 0.2343, 0.3536, 0.6721]], "relaxed_in": "r²SCAN", "starting_structure": "a measured one from the Crystallography Open Database"}, "values": {"host_band_gap_eV": 7.71, "stable_charges": [1, -1], "further_charges_may_be_stable": true, "transition_levels": [{"charges": "+1/-1", "above_valence_band_eV": 4.33, "below_conduction_band_eV": 3.38}]}, "ground_state": {"method": "r²SCAN", "program": "our DFT code", "energy_above_hull_meV_per_atom": 14, "magnetic_order": "none"}, "notes_on_the_results": {"notes": ["VASP then ran HSE06 on three of the defect's structures and on the perfect cell, with the atoms held. Those are the states that were stable in r²SCAN or might become so, and the hybrid hasn't tested any other charge. The valence-band top is the perfect cell's highest level, moved by r²SCAN's step from its k-point to the true top, and the gap of 7.7 eV is HSE06's by our DFT code.", "As the Fermi level rises through the gap, the defect's charge goes from +1 to −1. (+1/−1) lies 4.33 eV above the valence-band top and 3.38 eV below the conduction-band bottom. It takes more than one electron at once, but there the charge 0 lies 0.08 eV higher, so near that a negative U isn't shown.", "Counting from the valence-band top, the study from r²SCAN's energies, in the same gap, has (+1/0) at 4.27 eV; (0/−1) at 4.27 eV.", "At a charge of +1, it has 4 O at 1.68 Å, where Si had 4 O at 1.62 Å. At a charge of −1, it has 4 O at 1.79 to 2.06 Å, where Si had 4 O at 1.62 Å, and lies 0.4 Å off the site, and 2 O atoms have moved 0.7 to 0.9 Å off their sites.", "At a charge of +1 at least one starting structure didn't settle, or rearranged the whole cell, and is left out.", "HSE06 often makes so wide a gap too narrow, by a few tenths of an eV or, in the widest, by over 2 eV, so levels may lie further from one edge or both than is given, and one just inside the true gap may be missed.", "The remaining notes are on the crystal's structure and ground state.", "The crystal lies 14 meV per atom above another structure of this formula, a measured one (COD 9005017) in space group P3_221."], "on_the_method": {"known_error": "Twenty donors' levels were 0.13 eV from measured ones on average, but the eight deeper than 0.1 eV were 0.3 off and the worst 1.2."}}, "run_times": {"this_property": ["Our DFT code, r²SCAN single point (24 atoms, 40 k-points): 9 s on 4 vCPUs (Intel Xeon Platinum 8488C).", "Our DFT code, HSE06 single point with band energies (24 atoms, 3×3×3 k-mesh, bands at 1 k-point): 50 s on 16 vCPUs (Intel Xeon).", "Our DFT code, r²SCAN single point with band energies (24 atoms, 4×4×4 k-mesh, bands at 4 k-points): 15 s on 4 vCPUs (Intel Xeon 6975P-C).", "Our DFT code, r²SCAN DFPT Γ-point phonons, permittivity and Born charges with their ground state (24 atoms, 40 k-points, further k-points of its own for the field's response): 2.4 min on 4 vCPUs (Intel Xeon 6975P-C).", "pydefect, finite-size charge corrections, 12 runs: 2 to 3 s each on 4 vCPUs (Intel Xeon), summing to 25 s.", "Its runs, timed or not, include those on the perfect crystal, and the semilocal search for the defect's structures."]}}